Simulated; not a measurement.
{"formula": "LaInWO6", "space_group": "P-31c", "property": "band gap under pressure", "method": {"name": "r²SCAN, from cells of slightly less and more volume with the shape and atoms relaxed, at 0 K", "program": "dft", "known_error": "In our tests of r²SCAN on nine mostly stiff crystals without moments, the gap's dE/d ln V was on average 1.0 eV from the measured one and its dE/dP 7 meV per GPa, though a soft crystal's error per GPa can be many times that."}, "notes": ["The slopes leave out spin–orbit coupling, which can change them.", "The remaining notes are on the crystal's structure and ground state.", "In a wide-gap oxide of Ti, V, Nb, Ta, Mo or W, the gap in r²SCAN is typically 0 to 15% below the measured edge of absorption, by our tests."], "caution": "Some of these results are doubtful; see the notes after them.", "structure": {"cell": {"a": 5.408, "c": 10.158}, "sites": [["La", "2b", 0, 0, 0], ["In", "2c", "1/3", "2/3", 0.25], ["W", "2d", "2/3", "1/3", 0.25], ["O", "12i", 0.0318, 0.3835, 0.6419]], "relaxed_in": "r²SCAN", "starting_structure": "a calculated one from the Alexandria database"}, "values": {"gap_slope_with_pressure_meV_per_GPa": 6.4, "gap_slope_with_log_volume_eV": -0.79, "least_direct_gap_slope_with_log_volume_eV": -1.11, "hydrostatic_bulk_modulus_GPa": 125}, "ground_state": {"method": "r²SCAN", "program": "dft", "energy_above_hull_meV_per_atom": 97, "band_gap_eV": 3.14, "band_gap_with_spin_orbit_eV": 3.09, "magnetic_order": "none"}, "notes_on_the_results": {"notes": ["With 2% less and more volume (steps of 0.02 in ln V), and the shape and atoms relaxed, the pressure changes by +2.59 and −2.41 GPa, which is a bulk modulus of 125 GPa. Each 1% of volume changes a by 0.16% and c by 0.67%.", "The r²SCAN gap changes by +15 meV when squeezed and by −17 meV when stretched, so dE/d ln V is −0.79 eV and dE/dP is 6.4 meV per GPa.", "The least direct gap changes by +21 meV when squeezed and by −23 meV when stretched, so its dE/d ln V is −1.11 eV and its dE/dP is 8.9 meV per GPa.", "A slope of under 1 eV in the volume is within the method's error, so even its sign is unsure."]}, "run_times": {"this_property": ["r²SCAN relaxation in a fixed cell, 5 runs (18 atoms, 196 k-points): from 7 s (1 step) to 22 s (4 steps) on 16 vCPUs (AMD EPYC), summing to 59 s.", "r²SCAN single point with band energies, 3 runs (18 atoms, 48 k-points, bands at 32 k-points): 13 s each on 4 vCPUs (AMD EPYC), summing to 39 s.", "Together these used 18 vCPU-minutes."]}}